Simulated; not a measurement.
{"formula": "NbMoSe5", "space_group": "P2_1/m", "property": "one free layer's structure and bands, and the energy to peel it off the crystal", "method": {"name": "r²SCAN+rVV10", "program": "dft", "known_error": "In our tests its exfoliation energies lay within the wide scatter of measurements for three crystals and 35% under the one measurement for a fourth, and of gapless layers only graphene has been compared, whose work function it put 0.3 eV too low."}, "notes": ["The layer's values leave out spin–orbit coupling.", "The shortest contact between the crystal's layers is Se–Se.", "The layer was relaxed with about 14 Å of vacuum between its images, keeping its symmetry, and wasn't tested for distortions or unstable vibrations. Its cell is converged to about 0.3% by its stress, with any steps made between relaxations in fixed cells.", "The space group and the ground state are the bulk crystal's, as are the sizes of the errors in the later notes, though their warnings about the method hold for the layer too."], "values": {"exfoliation_energy_meV_per_Å2": 23.0, "exfoliation_energy_meV_per_atom": 58, "layer_band_gap_eV": 0.0, "layer_states_at_fermi_level_per_eV_per_atom": 0.18, "layer_work_function_eV": 4.48, "layer_magnetic_order": "none", "layer_thickness_between_outermost_nuclei_Å": 7.69, "layer_strain_when_freed_percent": {"least": -0.4, "greatest": -0.1}, "layer_spacing_in_the_crystal_Å": 8.66, "shortest_contact_between_layers_Å": 3.48}, "structure": {"free_layer": {"layer_group_in_its_standard_setting": "p2_1/m11", "cell": {"a": 3.441, "b": 10.217, "gamma": 90.0}, "columns": ["element", "x", "y", "height_Å"], "atoms": [["Nb", 0.75, 0.0581, -1.889], ["Nb", 0.25, 0.9419, 1.889], ["Mo", 0.25, 0.3958, -0.33], ["Mo", 0.75, 0.6042, 0.33], ["Se", 0.25, 0.1031, -3.846], ["Se", 0.25, 0.8907, -3.012], ["Se", 0.75, 0.3235, -2.151], ["Se", 0.25, 0.6092, -1.526], ["Se", 0.25, 0.1345, -0.059], ["Se", 0.75, 0.8655, 0.059], ["Se", 0.75, 0.3908, 1.526], ["Se", 0.25, 0.6765, 2.151], ["Se", 0.75, 0.1093, 3.012], ["Se", 0.75, 0.8969, 3.846]], "relaxed_in": "r²SCAN+rVV10"}, "bulk_crystal": {"cell": {"a": 9.414, "b": 3.446, "c": 10.261, "beta": 113.05}, "sites": [["Nb", "2e", 0.2181, 0.25, 0.1359], ["Mo", "2e", 0.9604, 0.25, 0.5898], ["Se", "2e", 0.2496, 0.25, 0.4113], ["Se", "2e", 0.5525, 0.25, 0.7423], ["Se", "2e", 0.6621, 0.25, 0.9897], ["Se", "2e", 0.8256, 0.25, 0.3277], ["Se", "2e", 0.9923, 0.25, 0.8626]], "relaxed_in": "r²SCAN+rVV10", "starting_structure": "a guess, made by putting other elements into another crystal's structure, and relaxing or resizing it with learned potentials"}}, "ground_state": {"method": "r²SCAN+rVV10", "program": "dft", "energy_above_hull_meV_per_atom": 61, "magnetic_order": "none"}, "run_times": {"this_property": ["r²SCAN+rVV10 single point, 10 runs (14 atoms): from 28 s (96 k-points, cell with vacuum) to 87 s (768 k-points) on 16 vCPUs (Intel Xeon), summing to 8.8 min.", "r²SCAN+rVV10 relaxation in a fixed cell, 4 runs (14 atoms, 96 k-points, cell with vacuum): from 41 s to 61 s (both of those: 6 steps) on 16 vCPUs (Intel Xeon), summing to 3.3 min.", "r²SCAN+rVV10 single point with band energies (14 atoms, 96 k-points, bands at 99 k-points, cell with vacuum): 47 s on 16 vCPUs (Intel Xeon).", "Together these used 3.4 vCPU-hours."]}}